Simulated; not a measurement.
{"formula": "C16H16CdO10S", "space_group": "C2", "property": "electric field gradients and quadrupole couplings", "method": {"name": "r²SCAN+rVV10", "program": "dft", "known_error": "In our tests on 74 crystals, 83 quadrupole couplings of various elements lay typically 10% from the measured ones, and within 25% four times in five, though small ones can be far off."}, "notes": ["The gradients are for atoms at rest. Vzz is the tensor's principal value of largest size. A coupling is the size of eQVzz/h, for the isotope's tabulated quadrupole moment Q (Stone, IAEA, INDC(NDS)-0833, 2021). A site's number counts its element's sites in the structure's order.", "Our tests had no ²H. Where water or a CH₃, NH₃ or NH₄ group turns, a measured coupling is an average, and can be far smaller.", "The remaining notes are on the crystal's structure and ground state.", "The gap in r²SCAN+rVV10 is typically 20 to 30% too narrow, by our tests."], "caution": "Some of these results are doubtful; see the notes after them.", "values": {"sites": {"Cd": {"Vzz_1e21_V_per_m2": 8.6, "asymmetry": 0.13}, "H1": {"Vzz_1e21_V_per_m2": 3.22, "asymmetry": 0.14, "isotope": "2H", "quadrupole_coupling_size_MHz": 0.223, "highest_NQR_line_MHz": 0.175}, "H2": {"Vzz_1e21_V_per_m2": 2.85, "asymmetry": 0.06, "isotope": "2H", "quadrupole_coupling_size_MHz": 0.197, "highest_NQR_line_MHz": 0.151}, "H3": {"Vzz_1e21_V_per_m2": 2.89, "asymmetry": 0.09, "isotope": "2H", "quadrupole_coupling_size_MHz": 0.199, "highest_NQR_line_MHz": 0.154}, "H4": {"Vzz_1e21_V_per_m2": 3.04, "asymmetry": 0.12, "isotope": "2H", "quadrupole_coupling_size_MHz": 0.21, "highest_NQR_line_MHz": 0.164}, "H5": {"Vzz_1e21_V_per_m2": 2.9, "asymmetry": 0.06, "isotope": "2H", "quadrupole_coupling_size_MHz": 0.2, "highest_NQR_line_MHz": 0.153}, "H6": {"Vzz_1e21_V_per_m2": 2.57, "asymmetry": 0.08, "isotope": "2H", "quadrupole_coupling_size_MHz": 0.177, "highest_NQR_line_MHz": 0.137}, "H7": {"Vzz_1e21_V_per_m2": 2.57, "asymmetry": 0.08, "isotope": "2H", "quadrupole_coupling_size_MHz": 0.177, "highest_NQR_line_MHz": 0.137}, "H8": {"Vzz_1e21_V_per_m2": 2.84, "asymmetry": 0.04, "isotope": "2H", "quadrupole_coupling_size_MHz": 0.196, "highest_NQR_line_MHz": 0.149}, "C1": {"Vzz_1e21_V_per_m2": 3.08, "asymmetry": 0.07}, "C2": {"Vzz_1e21_V_per_m2": -1.83, "asymmetry": 0.29}, "C3": {"Vzz_1e21_V_per_m2": 1.94, "asymmetry": 0.24}, "C4": {"Vzz_1e21_V_per_m2": 4.05, "asymmetry": 0.36}, "C5": {"Vzz_1e21_V_per_m2": 3.36, "asymmetry": 0.22}, "C6": {"Vzz_1e21_V_per_m2": -3.77, "asymmetry": 0.14}, "C7": {"Vzz_1e21_V_per_m2": 2.35, "asymmetry": 0.25}, "C8": {"Vzz_1e21_V_per_m2": 3.99, "asymmetry": 0.23}, "O1": {"Vzz_1e21_V_per_m2": -10.3, "asymmetry": 0.83, "Vzz_axis": "at 85° to its shortest bond (to C)", "isotope": "17O", "quadrupole_coupling_size_MHz": 6.4, "highest_NQR_line_MHz": 1.74}, "O2": {"Vzz_1e21_V_per_m2": -12.8, "asymmetry": 0.65, "Vzz_axis": "at 83° to the line to its nearest atom, an H", "isotope": "17O", "quadrupole_coupling_size_MHz": 7.95, "highest_NQR_line_MHz": 2.23}, "O3": {"Vzz_1e21_V_per_m2": 11.9, "asymmetry": 0.2, "Vzz_axis": "towards a neighbouring S", "isotope": "17O", "quadrupole_coupling_size_MHz": 7.35, "highest_NQR_line_MHz": 2.19}, "O4": {"Vzz_1e21_V_per_m2": -9.63, "asymmetry": 0.96, "Vzz_axis": "at 87° to its shortest bond (to C)", "isotope": "17O", "quadrupole_coupling_size_MHz": 5.96, "highest_NQR_line_MHz": 1.59}, "O5": {"Vzz_1e21_V_per_m2": 17.3, "asymmetry": 0.73, "Vzz_axis": "at 32° to its shortest bond (to C)", "isotope": "17O", "quadrupole_coupling_size_MHz": 10.7, "highest_NQR_line_MHz": 2.96}, "S": {"Vzz_1e21_V_per_m2": -0.75, "asymmetry": 0.86, "isotope": "33S", "quadrupole_coupling_size_MHz": 1.25, "highest_NQR_line_MHz": 0.7}}}, "structure": {"cell": {"a": 11.916, "b": 5.271, "c": 14.355, "beta": 111.28}, "sites": [["Cd", "2a", 0, -0.0322, 0], ["H", "4c", 0.0182, 0.5575, 0.8891], ["H", "4c", 0.0594, 0.593, 0.3642], ["H", "4c", 0.0604, 0.2828, 0.7586], ["H", "4c", 0.1528, 0.6731, 0.9273], ["H", "4c", 0.1275, 0.9809, 0.3099], ["H", "4c", 0.1662, 0.922, 0.7832], ["H", "4c", 0.2121, 0.106, 0.8942], ["H", "4c", 0.25, 0.791, 0.5644], ["C", "4c", 0.0355, 0.5706, 0.6484], ["C", "4c", 0.0887, 0.7137, 0.5942], ["C", "4c", 0.1034, 0.3941, 0.7177], ["C", "4c", 0.1676, 0.3091, 0.1079], ["C", "4c", 0.2101, 0.6825, 0.6085], ["C", "4c", 0.2248, 0.3619, 0.7315], ["C", "4c", 0.2218, 1.0086, 0.322], ["C", "4c", 0.2437, 0.0139, 0.8398], ["O", "4c", 0.0655, 0.2975, 0.1151], ["O", "4c", 0.0666, 0.7128, 0.9105], ["O", "4c", 0.0809, 0.0595, 0.4639], ["O", "4c", 0.2003, 0.1497, 0.057], ["O", "4c", 0.2013, 0.6906, 0.2043], ["S", "2b", 0, 0.922, 0.5]], "relaxed_in": "r²SCAN+rVV10", "starting_structure": "a measured one from the Crystallography Open Database"}, "ground_state": {"method": "r²SCAN+rVV10", "program": "dft", "energy_above_hull_meV_per_atom": 216, "magnetic_order": "none"}, "notes_on_the_results": {"notes": ["By Löwdin's projections, O2's p orbital along the axis of Vzz holds 1.95 electrons, and the two across it 1.60 each on average; O3's p orbital along the axis of Vzz holds 1.45 electrons, and the two across it 1.76 each on average; O5's p orbital along the axis of Vzz holds 1.25 electrons, and the two across it 1.73 each on average. These counts move charge from anions to cations, so they compare only between sites with like neighbours, and to about 0.03 electron. In our tests such counts followed large changes of a gradient, but not always those of about 10%.", "Where the asymmetry is near 1, Vzz's sign and axis say little.", "The remaining notes are on the crystal's structure and ground state.", "Its volume ends 5% smaller than in the measured structure from which it began. The calculation leaves out thermal and zero-point expansion."]}, "run_times": {"this_property": ["r²SCAN+rVV10 single point with electric field gradients (44 atoms, 120 k-points): 28 s on 16 vCPUs (AMD EPYC).", "r²SCAN+rVV10 single point (44 atoms, 120 k-points): 40 s on 16 vCPUs (AMD EPYC).", "Together these used 18 vCPU-minutes."]}}